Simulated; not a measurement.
{"formula": "Bi6TiV2O16", "space_group": "C2", "property": "band gap under pressure", "method": {"name": "r²SCAN, from cells of slightly less and more volume with the shape and atoms relaxed, at 0 K", "program": "dft", "known_error": "In our tests of r²SCAN on nine mostly stiff crystals without moments, the gap's dE/d ln V was on average 1.0 eV from the measured one and its dE/dP 7 meV per GPa, though a soft crystal's error per GPa can be many times that."}, "notes": ["The slopes leave out spin–orbit coupling, which can change them."], "caution": "Some of these results are doubtful; see the notes after them.", "values": {"gap_slope_with_pressure_meV_per_GPa": null, "gap_slope_with_log_volume_eV": null, "least_direct_gap_slope_with_log_volume_eV": null, "hydrostatic_bulk_modulus_GPa": 56.8}, "structure": {"cell": {"a": 15.642, "b": 5.554, "c": 11.473, "beta": 133.17}, "sites": [["Bi", "4c", 0.0059, 0, 0.3481], ["Bi", "4c", 0.164, 0.4983, 0.6794], ["Bi", "4c", 0.1757, 0.5588, 0.0157], ["Ti", "2a", 0, 0.966, 0], ["V", "4c", 0.1341, 0.4544, 0.2794], ["O", "2b", 0, 0.2461, 0.5], ["O", "2b", 0, 0.7611, 0.5], ["O", "4c", 0.0443, 0.6943, 0.1606], ["O", "4c", 0.0575, 0.1956, 0.1632], ["O", "4c", 0.1468, 0.4368, 0.4359], ["O", "4c", 0.1468, 0.7355, 0.8224], ["O", "4c", 0.1473, 0.915, 0.0664], ["O", "4c", 0.1499, 0.2307, 0.8182], ["O", "4c", 0.263, 0.4749, 0.3267]], "relaxed_in": "r²SCAN", "starting_structure": "a guess, made by putting other elements into another crystal's structure, and relaxing or resizing it with learned potentials"}, "ground_state": {"method": "r²SCAN", "program": "dft", "energy_above_hull_meV_per_atom": 0, "band_gap_eV": 2.57, "band_gap_with_spin_orbit_eV": 2.56, "magnetic_order": "none"}, "notes_on_the_results": {"notes": ["With 2% less and more volume (steps of 0.02 in ln V), and the shape and atoms relaxed, the pressure changes by +1.25 and −1.02 GPa, which is a bulk modulus of 56.8 GPa. Each 1% of volume changes a by 0.51%, b by 0.30% and c by 0.23%, and the angles too.", "The r²SCAN gap changes by −68 meV when squeezed and by +58 meV when stretched. Those make no single slope. The squeezed side alone gives a dE/d ln V of 3.42 eV and the stretched side 2.89, and neither counts as a result.", "The least direct gap changes by −66 meV when squeezed and by +57 meV when stretched. Those make no single slope. The squeezed side alone gives a dE/d ln V of 3.31 eV and the stretched side 2.86, and neither counts as a result.", "The remaining notes are on the crystal's structure and ground state.", "Without spin–orbit coupling, a wide gap in r²SCAN of an oxide of Bi is typically within about 10% of the measured edge of absorption."]}, "run_times": {"this_property": ["r²SCAN relaxation in a fixed cell, 7 runs (25 atoms, 120 k-points): from 59 s (5 steps) to 1.8 min (7 steps) on 16 vCPUs (AMD EPYC), summing to 9.0 min.", "r²SCAN single point with band energies, 3 runs (25 atoms, 24 k-points): from 11 s (bands at 27 k-points) to 11 s (bands at 26 k-points) on 16 vCPUs (AMD EPYC), summing to 33 s.", "Together these used 2.5 vCPU-hours."]}}